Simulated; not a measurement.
{"formula": "NbVWMo", "space_group": "F-43m", "property": "optical response and colour of a metal", "method": {"name": "r²SCAN", "program": "dft", "known_error": "In our tests on 21 metals, its reflectance near 633 nm missed the measured one by 4 percentage points in the median, but by 19 to 28 in copper, TiN and AuAl₂, and in an earlier test by 38 in VN."}, "notes": ["The spectrum is that of independent particles, without local fields or spin–orbit coupling. The free electrons' damping isn't calculated, but taken as 0.1 eV. The transitions between bands are smeared by 0.1 eV, and their lifetimes, which would smooth peaks and dips, are left out.", "A reflectance is a flat surface's at normal incidence, and the colour is that of its mirror reflection in daylight. They and ε are means over polarisations. The film is free-standing and has that mean ε, and the sunlight is AM1.5G. The sphere is far smaller than the wavelength, and a value for a range is a mean over photon energy.", "The lowest plasmon is taken as the first energy at which ε₁ rises through zero with an ε₂ under 2, or under 5 if that zero is sharp. The strongest peak of energy loss can lie far higher. Over 8 eV ε₁ often grazes zero, so the plasmon can be many eV wide, and another zero could have counted. Its energy hasn't been tested against measurement."], "structure": {"cell": {"a": 6.294}, "sites": [["Nb", "4a", 0, 0, 0], ["V", "4c", 0.25, 0.25, 0.25], ["W", "4b", 0.5, 0.5, 0.5], ["Mo", "4d", 0.75, 0.75, 0.75]], "relaxed_in": "r²SCAN", "starting_structure": "a calculated one from the Alexandria database"}, "values": {"unscreened_plasma_energy_of_free_electrons_eV": 7.43, "lowest_plasmon_eV": 11.12, "interband_onset_eV": null, "reflectance_percent": {"450 nm": 57, "550 nm": 57, "633 nm": 55, "650 nm": 55}, "permittivity_at_633_nm": {"ε1": 2.3, "ε2": 24}, "interband_ε2": {"0.5 eV": 74, "0.75 eV": 39, "1 eV": 26, "1.25 eV": 28, "1.5 eV": 27, "2 eV": 25, "3 eV": 21, "5 eV": 19}, "colour_CIELAB": {"L*": 80, "a*": -1, "b*": 0, "C*": 1}, "sunlight_absorbed_by_an_opaque_piece_percent": 34, "daylight_through_a_10_nm_film_percent": 16, "absorption_of_a_small_sphere_in_water_um2_per_um3": {"400 to 700 nm": 11, "700 to 1350 nm": 4.4}, "mean_interband_ε2_from_800_to_2500_nm": 35}, "ground_state": {"method": "r²SCAN", "program": "dft", "energy_above_hull_meV_per_atom": 39, "magnetic_order": "none"}, "notes_on_the_results": {"notes": ["The mean ε₁ first rises through zero at 1.86 eV, but with an ε₂ of 23 that is too damped to count as a plasmon. The lowest zero that is sharp, or has little loss, is the plasmon at 11.12 eV.", "The mean ε₂ of the transitions between bands is already over 1 at 0.3 eV, the lowest energy that is looked at, so no onset is given. A clear window, in which it stays under 1 just above the plasmon, is looked for only where the plasmon lies under 5 eV.", "The absorption of a small sphere of it in water has no strong, clear peak between 0.5 and 5 eV, but rises to 28 μm² per μm³ by 5 eV. The sphere's plasmon needs ε₁ near −3.5 and a small ε₂."]}, "run_times": {"this_property": ["r²SCAN single point with independent-particle optics (4 atoms, 1,024 k-points, 68 bands, k·p interpolation between the k-points): 29 s on 4 vCPUs (AMD EPYC)."]}}